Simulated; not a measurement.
{"formula": "Ba(IO3)2", "space_group": "C2/c", "property": "lattice thermal conductivity", "of": {"temperature_K": 300}, "method": {"name": "the phonons' Boltzmann equation with three-phonon, four-phonon and isotope scattering, and wave-like tunnelling between branches, on forces from r²SCAN", "program": "The DFT code, phono3py 4.13 and FourPhonon 1.3, with our own scripts for the force constants", "known_error": "In our test of r²SCAN near 300 K on 44 crystals that are bonded in three dimensions, it lay typically 13% above single crystals' measured values and 50% above polycrystals', and one in ten was off by a factor of 2."}, "notes": ["The crystal is taken as perfectly ordered, and any mixing of its elements on one kind of site, as in a solid solution, would usually lower the conductivity, and greatly if their masses differ widely.", "The conductivity is a mean over directions, for the perfect lattice as it is at 0 K, whether or not that survives to this temperature.", "The force constants were fitted to the forces in 78 randomly displaced supercells, with Born charges found by perturbation theory with r²SCAN.", "The strongest bonds set the cubic forces' share, which says little of a loosely held atom.", "The carriers' medians are weighted by the heat that each mode carries, and that of the free path needn't be the product of the other two. These medians follow whichever modes still carry the heat, so more scattering can raise them.", "The carriers' speed along a direction is only its part that way, and the figures that name no direction are of the mean.", "Branches are counted from the lowest at each wavevector.", "The phonons' mesh has 490 wavevectors, and a listed mode's share of the heat is that of all its equivalent wavevectors together. The modes nearest Γ also stand for the longer waves that the mesh misses, so their shares, and those of the lowest frequencies, depend on the mesh.", "Tunnelling between branches is in the conductivity, and is left out of the shares of the heat and of the medians.", "Wavevectors q are in the reciprocal axes of the conventional cell.", "The values leave out spin–orbit coupling.", "The remaining notes are on the crystal's structure and ground state.", "The gap in r²SCAN is typically 20 to 30% too narrow, by our tests."], "structure": {"cell": {"a": 12.508, "b": 8.077, "c": 8.496, "beta": 128.44}, "sites": [["Ba", "4e", 0, 0.1386, 0.25], ["I", "8f", 0.1822, 0.4703, 0.6934], ["O", "8f", 0.0834, 0.3416, 0.0783], ["O", "8f", 0.1465, 0.055, 0.6506], ["O", "8f", 0.1842, 0.3991, 0.4926]], "relaxed_in": "r²SCAN", "starting_structure": "a calculated one from the Materials Project"}, "values": {"conductivity_W_per_m_K": 1.3, "conductivity_by_axis_W_per_m_K": {"a": 1.4, "b": 0.78, "c": 1.5}, "principal_conductivities_W_per_m_K": [0.78, 1.4, 1.6], "isotopically_pure_conductivity_W_per_m_K": 1.3, "conductivity_in_100_nm_grains_W_per_m_K": 1.1, "conductivity_by_axis_within_one_100_nm_grain_W_per_m_K": {"a": 1.2, "b": 0.68, "c": 1.3}, "frequency_below_which_heat_is_carried_in_100_nm_grains_cm-1": {"50%": 41, "90%": 193}, "percent_of_heat_by_the_lowest_three_branches_in_100_nm_grains": 61, "lattice_thermal_diffusivity_mm2_per_s": 0.73, "isochoric_heat_capacity_MJ_per_m3_K": 1.75, "heat_carriers": {"median_free_path_nm": 11, "median_speed_km_per_s": 1.8, "median_lifetime_ps": 5.5, "percent_of_heat_capacity_that_carries_half_the_heat": 1.2}, "heat_carriers_along_the_best_direction": {"median_speed_km_per_s": 1.5, "median_lifetime_ps": 5.6, "percent_of_heat_capacity_that_carries_half_the_heat": 0.82}, "heat_carriers_along_the_worst_direction": {"median_speed_km_per_s": 1.1, "median_lifetime_ps": 5.4, "percent_of_heat_capacity_that_carries_half_the_heat": 0.6}, "frequency_below_which_heat_is_carried_cm-1": {"50%": 37, "90%": 151}, "percent_of_heat_by_frequency_cm-1": {"0 to 50": 65, "50 to 100": 19, "100 to 150": 5, "150 to 200": 2, "200 to 250": 1, "250 to 300": 0, "300 to 350": 1, "350 to 400": 3, "over 400": 2}, "percent_of_heat_by_branch": {"1": 25, "2": 23, "3": 20, "4": 4, "5": 3, "6": 2, "7 to 54": 24}, "modes_that_carry_the_most_heat": [{"branch": 3, "at": "q = (1/5, 0, −1/7)", "equivalent_wavevectors": 2, "frequency_cm-1": 21, "speed_km_per_s": 3.6, "lifetime_ps": 23, "percent_of_heat": 2.5}, {"branch": 1, "at": "q = (1/5, 0, −1/7)", "equivalent_wavevectors": 2, "frequency_cm-1": 12, "speed_km_per_s": 2.5, "lifetime_ps": 40, "percent_of_heat": 2.2}, {"branch": 3, "at": "q = (1/5, 1/7, −1/7)", "equivalent_wavevectors": 4, "frequency_cm-1": 28, "speed_km_per_s": 3.0, "lifetime_ps": 13, "percent_of_heat": 1.7}, {"branch": 3, "at": "q = (0, 0, 1/7)", "equivalent_wavevectors": 2, "frequency_cm-1": 28, "speed_km_per_s": 3.9, "lifetime_ps": 12, "percent_of_heat": 1.7}, {"branch": 2, "at": "q = (1/5, 0, −1/7)", "equivalent_wavevectors": 2, "frequency_cm-1": 14, "speed_km_per_s": 2.3, "lifetime_ps": 37, "percent_of_heat": 1.6}, {"branch": 3, "at": "q = (0, 1/7, 1/7)", "equivalent_wavevectors": 4, "frequency_cm-1": 31, "speed_km_per_s": 3.4, "lifetime_ps": 8.4, "percent_of_heat": 1.4}, {"branch": 2, "at": "q = (1/5, 0, 0)", "equivalent_wavevectors": 2, "frequency_cm-1": 18, "speed_km_per_s": 2.6, "lifetime_ps": 22, "percent_of_heat": 1.4}, {"branch": 3, "at": "q = (1/5, 0, 0)", "equivalent_wavevectors": 2, "frequency_cm-1": 26, "speed_km_per_s": 3.6, "lifetime_ps": 11, "percent_of_heat": 1.4}], "heat_capacity_weighted_anharmonic_linewidth_percent_of_frequency": 3.7, "cubic_forces_at_classical_thermal_displacements_percent_of_harmonic": 16, "four_phonon_percent_of_heat_carrying_phonons_scattering": 13, "tunnelling_percent_of_conductivity": 19}, "ground_state": {"method": "r²SCAN", "program": "dft", "energy_above_hull_meV_per_atom": 0, "magnetic_order": "none"}, "notes_on_the_results": {"notes": ["The direction of the lowest principal value lies along b.", "The conductivity would be 14% higher without four-phonon scattering, and unchanged in the relaxation-time approximation.", "Our own correction for the longest sound waves, which phono3py's mesh samples poorly, gives 10% of the conductivity.", "The grains' walls are taken to scatter every phonon. The conductivity in grains includes 0.25 W/(m K) of tunnelling, which was calculated again with the walls' scattering added to the modes' widths. The values by axis within one grain include tunnelling.", "Tunnelling isn't calculated again for the mean values without four-phonon scattering and with one isotope of each element, but is held at 0.25 W/(m K).", "By the fitted force constants, the lowest optical mode at Γ is 46 cm⁻¹, with 58% of its kinetic energy on Ba, 28% on I and 14% on O; and the lowest mode of the waves that double the cell, at q = (1/2, 1/2, 1/2), is 30 cm⁻¹, with 44% of its kinetic energy on Ba, 39% on I and 18% on O. Under 40 cm⁻¹ the fit can be off by tens of cm⁻¹, and can hide a weak instability. A mode can be low because its atoms are heavy, so these shares needn't show which atom is held most loosely.", "A separate calculation of its harmonic spectrum, by frozen waves, found no imaginary mode at its own wavevectors."]}, "run_times": {"this_property": ["Drawing of randomly displaced supercells: 2 s on 4 vCPUs (AMD EPYC).", "r²SCAN single point, 46 runs: from 8 s (90 atoms, 2 k-points) to 24 s (90 atoms, 6 k-points) on 16 vCPUs (AMD EPYC), summing to 8.8 min.", "r²SCAN single point, 36 runs: from 8 s (54 atoms, 2 k-points) to 26 s (54 atoms, 4 k-points) on 4 vCPUs (AMD EPYC), summing to 11 min.", "r²SCAN DFPT permittivity and Born charges with their ground state (18 atoms, 3×3×3 k-mesh, further k-points of its own for the field's response): 20 s on 16 vCPUs (AMD EPYC).", "phono3py and FourPhonon, phonon Boltzmann transport with three-phonon scattering and randomly sampled four-phonon processes, after a fit of force constants to given forces (18 atoms, 490 three-phonon q-points): 6.1 min on 16 vCPUs (Intel Xeon).", "Together these used 4.8 vCPU-hours."]}}